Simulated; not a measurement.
{"formula": "C7H13N3O3", "space_group": "P2_1", "property": "spin–orbit splittings at the band edges", "method": {"name": "r²SCAN with spin–orbit coupling", "program": "dft", "known_error": "In our tests on 11 semiconductors with no atom heavier than tellurium, r²SCAN's split-off energies were typically 5% under the measured ones (in Carrier and Wei, arXiv:cond-mat/0403409), while its gaps are usually too narrow, and its spin splittings have had only one test against measurement (Sakano et al., arXiv:1205.3005)."}, "notes": ["The bands, and so the gap, were made self-consistent with spin–orbit coupling, with no atom moved.", "Coordinates of k are in the reciprocal axes of the conventional cell.", "The remaining notes are on the crystal's structure and ground state.", "In a crystal of molecules, the gap in r²SCAN+rVV10 was typically 35 to 45% narrower than by G₀W₀ in our tests."], "structure": {"cell": {"a": 7.97, "b": 5.016, "c": 10.943, "beta": 96.65}, "sites": [["C", "2a", 0.0437, 0, 0.1448], ["C", "2a", 0.1148, 0.5505, 0.7929], ["C", "2a", 0.2453, 0.1248, 0.5347], ["C", "2a", 0.2497, 0.3483, 0.629], ["C", "2a", 0.2723, 0.4034, 0.36], ["C", "2a", 0.2722, 0.5246, 0.8868], ["C", "2a", 0.3671, 0.4785, 0.2544], ["H", "2a", 0.0378, 0.8027, 0.1024], ["H", "2a", 0.0173, 0.2347, 0.6741], ["H", "2a", 0.0585, 0.1488, 0.0744], ["H", "2a", 0.1143, 0.0693, 0.5051], ["H", "2a", 0.1553, 0.0056, 0.2126], ["H", "2a", 0.1113, 0.7525, 0.7543], ["H", "2a", 0.2793, 0.4878, 0.1704], ["H", "2a", 0.3079, -0.0501, 0.5789], ["H", "2a", 0.2935, 0.9331, 0.9057], ["H", "2a", 0.4203, 0.6781, 0.2707], ["H", "2a", 0.4403, 0.1041, 0.4144], ["H", "2a", 0.4426, 0.7484, 0.9964], ["H", "2a", 0.4683, 0.3392, 0.2418], ["O", "2a", 0.1429, 0.5231, 0.3823], ["O", "2a", 0.331, 0.3022, 0.9171], ["O", "2a", 0.3693, 0.5063, 0.647], ["N", "2a", 0.1197, 0.357, 0.6955], ["N", "2a", 0.3319, 0.1992, 0.4312], ["N", "2a", 0.3335, 0.7505, 0.9373]], "relaxed_in": "r²SCAN+rVV10", "starting_structure": "a measured one from the Crystallography Open Database"}, "values": {"r²SCAN_gap_without_the_coupling_eV": 5.11, "r²SCAN_gap_with_the_coupling_eV": 5.11, "valence_top_at": "zone-boundary point k = (0, 0, 0.5)", "conduction_bottom_at": "Γ", "valence_spin_splitting_meV": 0, "valence_spin_splitting_coefficient_α_eV_Å": "under 0.05", "conduction_spin_splitting_meV": 0, "conduction_spin_splitting_coefficient_α_eV_Å": "under 0.05"}, "ground_state": {"method": "r²SCAN+rVV10", "program": "dft", "energy_above_hull_meV_per_atom": 102, "magnetic_order": "none"}, "notes_on_the_results": {"notes": ["Without the coupling, neither edge is a threefold level that lies clear of the other bands, so no split-off energy is given.", "Spins at the valence edge: the band's two branches lie within 1 meV of each other. Near the zone-boundary point k = (0, 0, 0.5) they have no splitting that is linear in k, or one with a coefficient under 0.05 eV Å. The fit gives about 0.006, which is too small to be resolved here.", "Spins at the conduction edge: the band's two branches lie within 1 meV of each other. Near Γ they have no splitting that is linear in k, or one with a coefficient under 0.05 eV Å.", "The remaining notes are on the crystal's structure and ground state.", "Its volume ends 6% smaller than in the measured structure from which it began. The calculation leaves out thermal and zero-point expansion."]}, "run_times": {"this_property": ["r²SCAN single point, 2 runs (52 atoms): 13 s (24 k-points) and 23 s (96 k-points) on 16 vCPUs (Intel Xeon).", "r²SCAN single point with band energies, 2 runs (52 atoms, 24 k-points): 21 s (bands at 20 k-points) and 47 s (bands at 73 k-points) on 16 vCPUs (Intel Xeon).", "r²SCAN+SOC single point with band energies (52 atoms, 24 k-points, with a search for the band edges over many further k-points): 3.3 min on 16 vCPUs (Intel Xeon).", "Together these used 80 vCPU-minutes."]}}